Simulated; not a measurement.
{"formula": "Ca2AgAu", "space_group": "Pmc2_1", "property": "orbital make-up of the electronic states", "method": {"name": "r²SCAN, with Löwdin's projections of the states", "program": "our DFT code", "known_error": "In our tests on 61 crystals, our DFT code and VASP agreed within 0.05 eV on a centre and 1 point on a share nine times in ten, but another choice of orbitals often changes a share by 10 to 60% of itself, and typically moves a centre by 0.1 eV, or by 0.3 for an early metal's d and 0.7 for a metal's p."}, "notes": ["Our DFT code projects the states on free atoms' orbitals, made orthogonal by Löwdin's method, and our own script averages over energy, so counts and shares are approximate.", "A shell's centre is the mean energy of the middle 80% of its filled states, over all its element's atoms, and its marks are the means around their 10% and 90% points. Its count includes its share of the bonds, so a formally empty shell has one too.", "Energies are from the Fermi level, and states are counted down to −12 eV. A shell may have gaps between its marks, so its centre is a mean and needn't be a level. Weight in a distant band can pull a mark far out, and the centre too.", "Densities of states are of both spins, and are converged to about 5%, except beside narrow peaks and in dips. Those at the Fermi level are averaged over about 0.1 eV, so beside a steep edge they take in its tail.", "The empty d shell of Ca is projected on for the shares, and not for the counts.", "The d shell of Ca is wide enough to take in part of the neighbours' states, so its weight at the Fermi level can be too high.", "These states are calculated without spin–orbit coupling, which would split Au 5d."], "caution": "Some of these results are doubtful; see the notes after them.", "structure": {"cell": {"a": 4.611, "b": 5.919, "c": 7.569}, "sites": [["Ca", "2a", 0, 0.1085, 0], ["Ca", "2b", 0.5, 0.3777, 0.361], ["Ag", "2a", 0, 0.3899, 0.6457], ["Au", "2b", 0.5, 0.1177, 0.7202]], "relaxed_in": "r²SCAN", "starting_structure": "a calculated one from the Open Quantum Materials Database"}, "values": {"filled_shells": {"Ag 4d": {"electrons_per_atom": 9.9, "centre_eV": -5.2, "lower_mark_eV": -5.8, "upper_mark_eV": -4.3}, "Au 5d": {"electrons_per_atom": 9.9, "centre_eV": -4.74, "lower_mark_eV": -5.6, "upper_mark_eV": -4.1}}, "states_at_the_fermi_level_per_eV_per_atom": 0.5, "mean_states_per_eV_per_atom_in_ranges_from_the_fermi_level": {"−1.5 to 0 eV": 0.33, "−0.3 to 0 eV": 0.48, "0 to 0.3 eV": 0.53, "0 to 1.5 eV": 0.67}, "shares_at_the_fermi_level_percent": {"Ca 3d": 44, "Au 5d": 2, "Ag 4d": 1, "the rest": 53}, "states_at_the_fermi_level_per_eV_per_atom_of_its_element": {"Ca 3d": 0.44, "Ag 4d": 0.025, "Au 5d": 0.035}}, "ground_state": {"method": "r²SCAN", "program": "our DFT code", "energy_above_hull_meV_per_atom": 0, "magnetic_order": "none"}, "notes_on_the_results": {"notes": ["Within 1.5 eV of the Fermi level the density of states, per eV and atom and averaged over about 0.1 eV, is highest (0.90) at +0.90 eV. Within 1.5 eV of the Fermi level it is lowest (0.046) at the lower end of that range.", "The rest of the states lies in shells that aren't named, such as most elements' outer s, or in no orbital, as between the atoms. At the Fermi level it is so large that the named shells are a poor description. Most metals' empty p shells aren't projected on, so their neighbours' counts and shares take in part of that weight.", "The remaining notes are on the crystal's structure and ground state.", "Learned potentials relaxed some other structures of this formula and put them higher, and DFT didn't calculate them, so one may still be lower."]}, "run_times": {"this_property": ["Our DFT code, r²SCAN single point with density of states, 2 runs (8 atoms, 240 k-points, 1,386-point k-mesh for the density of states): 36 to 44 s each on 16 vCPUs (AMD EPYC).", "Of these, the runs added for the analysis of the shells (methods run: r²SCAN) used 9.6 vCPU-minutes.", "Of these, the runs added for the analysis of the Fermi level (methods run: r²SCAN) used 12 vCPU-minutes.", "A calculation may also rest on runs that weren't added for it."]}}